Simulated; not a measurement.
{"formula": "La5Au2Sb", "space_group": "I4/mcm", "property": "Mössbauer parameters", "of": {"nucleus": "197Au"}, "method": {"name": "r²SCAN", "program": "dft", "known_error": "Those of linear gold(I) were 11 to 38% too small, and those of square-planar gold(III) up to 1.9 mm/s off, most of all where the measured one is near zero. These runs use the DFT code's usual PAW data, as the ground state did."}, "notes": ["The hyperfine field rests on the calculated magnetic order, leaves out its orbital and dipolar parts, which can be as large, and isn't given as a value. It has hardly been tested at this nucleus, and may be several times off.", "Spin–orbit coupling is left out, which can move the gradients at and beside Au and Sb. In our tests it moved some heavy elements' by next to nothing, and Bi's in Bi₂Se₃ by over half.", "The gradients are those of the magnetic state, whose order, uneven filling of the orbitals or slight distortion can give a site a gradient or an asymmetry that the structure's symmetry forbids.", "The line was fitted to shifts from −1.47 to +2.45 mm/s, so one outside that range may be further off."], "caution": "The crystal's structure or ground state is in some doubt; see the notes after the results.", "values": {"sites": {"Au": {"isomer_shift_mm_per_s": null, "quadrupole_splitting_mm_per_s": 0.82, "Vzz_1e21_V_per_m2": 7.38, "asymmetry": 0.56, "Vzz_axis": "along c", "contact_hyperfine_field_T": null}}}, "structure": {"cell": {"a": 8.507, "c": 13.679}, "sites": [["La", "4c", 0, 0, 0], ["La", "16l", 0.1571, 0.6571, 0.1439], ["Au", "8h", 0.3639, 0.8639, 0], ["Sb", "4a", 0, 0, 0.25]], "relaxed_in": "r²SCAN", "starting_structure": "a calculated one, made by putting other elements into a structure from the Materials Project or the Crystallography Open Database and relaxing it with the learned potential PET-OMat"}, "ground_state": {"method": "r²SCAN", "program": "dft", "energy_above_hull_meV_per_atom": 36, "magnetic_order": "ferromagnetic"}, "notes_on_the_results": {"notes": ["The parameters are for atoms at rest. Velocities are for the γ ray of 77.3 keV. The splitting has the sign of eQVzz, for the ground level's tabulated quadrupole moment Q of +547 mb (Stone, IAEA, INDC(NDS)-0833, 2021).", "At Au the isomer shift comes out as +6.93 mm/s.", "At Au the calculation gives a contact hyperfine field of +20.4 T, counted as positive along the crystal's net spin moment.", "By Löwdin's projections in the DFT code, Au's d orbitals hold 9.52 electrons, and dxy + dx²−y² − (dxz + dyz)/2 − dz² is −0.02, with z along the axis of Vzz. These counts move charge from anions to cations, so they compare only between sites with like neighbours, and to about 0.03 electron. A positive imbalance makes Vzz more positive, but uneven p orbitals, which aren't counted, often outweigh it.", "The isomer shift is against a source in Pt, from the density at the nucleus by a straight line that is fitted to the measured shifts of 12 sites. It misses those by nearly a fifth of their range, so the shift isn't given as a value.", "The remaining notes are on the crystal's structure and ground state.", "DFT often gives a metal weak moments that the real one lacks, so this one's may not be real."]}, "run_times": {"this_property": ["r²SCAN single point with electric field gradients (16 atoms, 432 k-points, spin-polarised): 1.8 min on 16 vCPUs (Intel Xeon).", "r²SCAN single point with electric field gradients on a coarser k-mesh as a check (16 atoms, 200 k-points, spin-polarised): 6.2 min on 4 vCPUs (Intel Xeon).", "r²SCAN single point, 2 runs (16 atoms, 200 k-points, spin-polarised): 91 s to 3.6 min each on 16 vCPUs (Intel Xeon).", "Together these used 2.3 vCPU-hours."]}}